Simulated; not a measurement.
{"formula": "SrAu2Zn9", "space_group": "I4_1/amd", "property": "plasma frequency and Fermi velocity", "method": {"name": "r²SCAN", "program": "The DFT code and BoltzTraP2 26.3.1", "known_error": "In our tests on 28 metals, its plasma frequencies missed the measured ones by 13% in the median and were mostly too high, most of all in the magnets Fe and FeSn, at 1.7 and 2.6 times the measured."}, "notes": ["BoltzTraP2 interpolated the bands from 943 irreducible k-points. The sums over the Fermi surface are at 300 K, without spin–orbit coupling. The plasma frequency is Drude's, unscreened. All electrons are taken to have one mean free path λ, which isn't calculated. Correlations that make electrons heavier are left out."], "structure": {"origin_choice": 2, "cell": {"a": 10.757, "c": 6.929}, "sites": [["Sr", "4a", 0, 0.75, 0.125], ["Au", "8d", 0, 0, 0.5], ["Zn", "4b", 0, 0.25, 0.375], ["Zn", "32i", 0.123, 0.0404, 0.1781]], "relaxed_in": "r²SCAN", "starting_structure": "a calculated one from the Alexandria database"}, "values": {"plasma_frequency_eV": 3.98, "rms_fermi_velocity_1e5_m_per_s": 5.86, "resistivity_times_mean_free_path_1e-16_ohm_m2": 20.2, "lowest_plasma_frequency_eV": 3.21, "highest_plasma_frequency_eV": 4.32, "resistivity_times_mean_free_path_along_best_axis_1e-16_ohm_m2": 17.7, "resistivity_times_mean_free_path_along_worst_axis_1e-16_ohm_m2": 28.0}, "ground_state": {"method": "r²SCAN", "program": "dft", "energy_above_hull_meV_per_atom": 13, "magnetic_order": "none"}, "notes_on_the_results": {"notes": ["The plasma frequency is 4.32 eV in the ab plane and 3.21 along c, with a root mean square of 3.98. On their own k-mesh, these sums have 0.30 states per eV and atom at the Fermi level.", "The resistivity times λ is 17.7 × 10⁻¹⁶ Ω m² in the ab plane and 28.0 along c, with a harmonic mean of 20.2."]}, "run_times": {"this_property": ["r²SCAN single point with band energies, 9 runs (24 atoms, 108 k-points): from 24 s (bands at 29 k-points) to 5.0 min (bands at 320 k-points) on 16 vCPUs, summing to 17 min.", "BoltzTraP2, band interpolation and Boltzmann transport, 5 runs (24 atoms, 9 bands): from 5 s (29 irreducible k-points) to 12 s (943 irreducible k-points) on 4 vCPUs (Intel Xeon), summing to 34 s.", "Together these used 4.5 vCPU-hours."]}}